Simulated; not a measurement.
{"formula": "Al2C", "space_group": "P6_3/mmc", "property": "Bader charges", "method": {"name": "r²SCAN, with Bader's analysis of the density", "program": "our DFT code", "known_error": "In our tests on over 100 crystals, our DFT code's and VASP's mean charges of an element differed by 0.01 e in the median, and by about 0.3 e at most, in perchlorates, where our DFT code's match a calculation with all the electrons."}, "notes": ["A Bader charge is not an oxidation state: in a salt it's usually smaller, and in an alloy it also counts how the atoms share the space.", "Our own script averages the atoms' charges, and gives any maximum of the density on a bond between two like atoms of a non-metal or metalloid to those atoms."], "caution": "Some of these results are doubtful; see the notes after them.", "structure": {"cell": {"a": 3.121, "c": 9.332}, "sites": [["Al", "4f", "1/3", "2/3", 0.1096], ["C", "2a", 0, 0, 0]], "relaxed_in": "r²SCAN", "starting_structure": "a calculated one from the Alexandria database"}, "values": {"mean_charges_e": {"Al": null, "C": -3.27}, "mean_basin_volumes_Å3": {"Al": 7.5, "C": 19.8}, "electrons_outside_the_atoms_per_formula_unit": null}, "ground_state": {"method": "r²SCAN", "program": "our DFT code", "energy_above_hull_meV_per_atom": 101, "magnetic_order": "none"}, "notes_on_the_results": {"notes": ["The density has maxima away from the nuclei, whose 0.65 electrons per formula unit belong to no atom.", "Some are so faint that a small change of the density could remove them. Al has +1.96 e with them and about +1.63 without, so its charge is not settled.", "The basins leave out 12% of the cell, where the density is under 0.001 electrons per bohr³ or belongs to no atom.", "The remaining notes are on the crystal's structure and ground state.", "In r²SCAN, a gap as narrow as this crystal's is often half the real one, or less."]}, "run_times": {"this_property": ["Our DFT code, r²SCAN single point with Bader charges (6 atoms, 1,536 k-points): 11 s on 4 vCPUs (AMD EPYC)."]}}